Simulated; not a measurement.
{"formula": "Pb3Sn4S8", "space_group": "C2/m", "property": "relaxed structure and formation energy", "method": {"name": "r²SCAN+rVV10", "program": "dft"}, "notes": ["A learned potential took the relaxation's first steps, and DFT finished it. No distortion of lower symmetry was looked for, except any that an order of spins or orbitals brings, so the crystal may be unstable against one.", "The values with spin–orbit coupling rest on a further run, with no atom moved. All the others leave it out. In our tests on four compounds of Pb, formation energies lay 0.12 eV per atom below measured enthalpies on average without the coupling, and 0.03 below with it.", "The hull is built from a list of measured and predicted phases of these elements, in the same method. Most of those were relaxed by a learned potential and then loosely by DFT, which in a few left the potential's cell as it was.", "Without spin–orbit coupling, which lowers free atoms of Tl, Pb, Bi and Po, the cohesive energy is too high.", "A label such as Pb1 counts that element's sites, in the structure's order.", "The formation energy is relative to fcc Pb, grey Sn and orthorhombic S₈.", "Our list of phases has no other structure of this formula, so none was compared."], "caution": "Some of these results are doubtful; see the notes after them.", "structure": {"cell": {"a": 11.651, "b": 11.649, "c": 8.205, "beta": 134.77}, "sites": [["Pb", "2a", 0, 0, 0], ["Pb", "4f", 0.25, 0.25, 0.5], ["Sn", "2b", 0, 0.5, 0], ["Sn", "2d", 0, 0.5, 0.5], ["Sn", "4e", 0.25, 0.25, 0], ["S", "4g", 0, 0.2529, 0], ["S", "4h", 0, 0.2761, 0.5], ["S", "4i", 0.2774, 0, 0.0501], ["S", "4i", 0.2798, 0, 0.5048]], "relaxed_in": "r²SCAN+rVV10", "before_relaxation": {"source": "a calculated one from the Alexandria database", "space_group": "C2/m", "cell": {"a": 11.775, "b": 11.775, "c": 8.297, "beta": 134.78}, "sites": [["Pb", "2a", 0, 0, 0], ["Pb", "4f", 0.25, 0.25, 0.5], ["Sn", "2b", 0, 0.5, 0], ["Sn", "2d", 0, 0.5, 0.5], ["Sn", "4e", 0.25, 0.25, 0], ["S", "4g", 0, 0.2528, 0], ["S", "4h", 0, 0.2768, 0.5], ["S", "4i", 0.2782, 0, 0.0517], ["S", "4i", 0.2805, 0, 0.5047]]}}, "values": {"formation_energy_eV_per_atom": -0.512, "energy_above_hull_meV_per_atom": 76, "cohesive_energy_eV_per_atom": 3.7, "band_gap_eV": 0.0, "states_at_fermi_level_per_eV_per_atom": 0.019, "unenhanced_sommerfeld_coefficient_mJ_per_K2_per_mol_of_atoms": 0.04, "density_g_per_cm3": 5.68, "volume_Å3_per_atom": 26.36, "magnetic_order": "none", "formation_energy_with_spin_orbit_eV_per_atom": -0.459, "band_gap_with_spin_orbit_eV": 0.0, "states_at_fermi_level_with_spin_orbit_per_eV_per_atom": 0.02, "dimensions_of_bonding": 3, "is_polar": false, "nearest_neighbours_Å": {"Sn–S": 2.59, "Pb–S": 2.91}, "neighbours": {"Pb1": "6 S (2 at 2.95 and 4 at 2.96 Å) [PbS₆ octahedron, angles 78 to 102°]", "Pb2": "6 S (2 at 2.91 and 4 at 2.93 Å) [PbS₆ octahedron, angles 78 to 102°]", "Sn1": "6 S (2 at 2.88 and 4 at 2.90 Å) [SnS₆ octahedron, angles 78 to 102°]", "Sn2": "6 S (2 at 2.59, 2 at 2.61 and 2 at 2.62 Å) [SnS₆ octahedron]", "Sn3": "6 S (2 at 2.91 and 4 at 2.93 Å) [SnS₆ octahedron, angles 78 to 102°]", "S1": "3 Sn (1 at 2.88 and 2 at 2.91 Å) and 3 Pb (2 at 2.91 and 1 at 2.95 Å)", "S2": "3 Sn (1 at 2.61 and 2 at 2.93 Å) and 2 Pb at 2.93 Å", "S3": "4 Sn (1 at 2.62, 1 at 2.90 and 2 at 2.93 Å) and 1 Pb at 2.96 Å", "S4": "2 Sn at 2.59 and 2.90 Å and 3 Pb (2 at 2.93 and 1 at 2.96 Å)"}, "lowest_mixture_of_other_formulas": [{"formula": "PbSnS2", "space_group": "Pmc2_1", "share_of_atoms": 0.533, "formation_energy_eV_per_atom": -0.598, "structure_is_from": "the Materials Project"}, {"formula": "PbSnS3", "space_group": "Pnma", "share_of_atoms": 0.333, "formation_energy_eV_per_atom": -0.599, "structure_is_from": "the Materials Project"}, {"formula": "SnS", "space_group": "Pnma", "share_of_atoms": 0.133, "formation_energy_eV_per_atom": -0.522, "structure_is_from": "the Materials Project"}], "energy_above_that_mixture_meV_per_atom": 76}, "notes_on_the_results": {"notes": ["The states at the Fermi level are averaged over about 0.1 eV. The mesh of k-points doesn't resolve so few, so they and the Sommerfeld coefficient are only rough.", "Through its 6 S, Pb1 shares edges with 4 Pb and 6 Sn, and corners with 6 Sn. Through its 6 S, Pb2 shares edges with 2 Pb and 8 Sn, and corners with 6 Pb (Pb–S–Pb 167 to 179°). Through its 6 S, Sn1 shares edges with 4 Pb and 6 Sn, and corners with 6 Pb. Through its 6 S, Sn2 shares edges with 6 Pb and 6 Sn. Through its 6 S, Sn3 shares edges with 6 Pb and 4 Sn, and corners with 6 Sn (Sn–S–Sn 168 to 179°).", "No moments survive from a start with parallel spins.", "Any gap is under 0.05 eV, as the valence and conduction bands touch or nearly do.", "With spin–orbit coupling it has no gap, as the valence and conduction bands overlap by at least 0.02 eV. Without it there is none, as they touch.", "Its bands, in r²SCAN+rVV10, touch or overlap only slightly, and that functional can close a real gap."], "on_the_method": {"known_error": "On compounds with a large volume per atom in our tests, it missed measured formation enthalpies by 0.06 eV per atom and volumes by 1.7% on average. Its competing phases and elements may have used any of our builds. Put on one zero, their energies agreed within 0.13 meV per atom in nine of ten, but about one magnetic run in fifty ended in another state."}}, "run_times": {"relaxation_and_ground_state": ["The learned potential PET-MAD, first guess at the structure, which DFT may not use (15 atoms): 12 s on 4 vCPUs (Intel Xeon).", "r²SCAN+rVV10 single point, 3 runs (15 atoms, 3×3×3 k-mesh): from 10 s (light settings) to 22 s (spin-polarised) on 4 vCPUs (Intel Xeon), summing to 48 s.", "r²SCAN+rVV10 relaxation, 2 runs (15 atoms): 13 s (48 k-points, 6 steps) and 24 s (5×5×5 k-mesh, 5 steps) on 16 vCPUs (Intel Xeon).", "r²SCAN+rVV10 single point with band energies, 4 runs (15 atoms, 4×4×4 k-mesh): from 5 s (bands at 8 k-points) to 16 s (bands at 120 k-points) on 16 vCPUs, summing to 41 s.", "r²SCAN+rVV10 single point with density of states (15 atoms, 48 k-points, 384-point k-mesh for the density of states): 25 s on 16 vCPUs (Intel Xeon).", "r²SCAN+rVV10+SOC single point with density of states (15 atoms, 48 k-points, 384-point k-mesh for the density of states): 4.0 min on 16 vCPUs (Intel Xeon).", "r²SCAN+rVV10+SOC single point with band energies (15 atoms, 48 k-points, bands at 13 k-points): 18 s on 16 vCPUs (Intel Xeon).", "Together these used 1.7 vCPU-hours."]}}